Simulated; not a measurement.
{"material": "amorphous SiO₂/largely crystalline HfO₂ with an oxide layer of 50% Ce and 50% Nb", "family": "dipole layers between amorphous silica and largely crystalline hafnia", "design": {"dopant": "Nb", "codopant": "Ce", "share": 50}, "added_cations_1e14_per_cm2": {"Ce": 3.63, "Nb": 3.63}, "method": "Learned potentials made this structure. NEP89 quenched the two films, and PET-MAD relaxed them, and then, with every mass set to 25 u, melted the middle of the stack at 5000 K, held it at 3200 K for 4.5 ps, cooled it to 1400 K in 9 ps and then to 100 K, and relaxed it. r²SCAN at 500 eV (PAW, Γ point, dipole correction) then relaxed it for up to 12 steps, towards 0.12 eV/Å. Atoms tagged 0 stayed where the potentials put them, and those tagged 2 moved as one body. The undoped stacks' and crystalline oxides' values were calculated beforehand in the DFT code, with the same PAW files. A threshold shift is the vacuum step of a blank, which is the same stack with a layer of HfO₂, less this stack's.", "check_against_measurements": "This method missed its check: for six elements, differences between mean shifts were 0.32 V off, where 0.25 was allowed and predicting no change gives 0.44. That supports a large change's direction, and not its size. The other quantities are unchecked. No measured shift was compared for Ce. No measured shift was compared for Nb.", "limits": "There is no silicon channel, gate metal or fixed charge, and the layer was put at the interface by hand. The potentials have no explicit long-range electrostatics. PET-MAD's energies favour large dipoles more than r²SCAN's do, so it probably exaggerates differences between layers. The slab's free faces can set its gap. The melt's height is fixed by an assumed volume for each oxide, which the added thickness mostly repeats.", "note": "This is one small glass. Its step scatters from glass to glass by 0.6 to 1.2 V, depending on the layer, so only the mean of many is a prediction. A state's shares are as the DFT code divides it among the atoms, and another division would give other shares.", "zero_of_the_shifts": "The blank only adds HfO₂ to HfO₂, which should shift nothing, yet its vacuum step lies 0.26 ± 0.05 V from that of the stack with no layer, for an unknown cause. So the zero of these shifts is unsure by about that much, and those from the blank were mostly more negative than the measured ones.", "threshold_shift_of_all_cells_V": {"mean": -0.477, "standard_error": 0.052, "cells": 123, "mean_from_the_stack_with_no_layer": -0.204}, "r2SCAN": {"vacuum_step_hafnia_less_silica_eV": 0.342, "slab_gap_eV": 0.681, "highest_filled_state_shares": {"Si": 0.0, "O": 0.94, "Hf": 0.04, "Ce": 0.01, "Nb": 0.01}, "lowest_empty_state_shares": {"Si": 0.0, "O": 0.04, "Hf": 0.0, "Ce": 0.96, "Nb": 0.0}, "threshold_shift_V": -1.87, "largest_force_left_eV_per_angstrom": 0.117, "dopants": {"Ce": {"effective_coordination_number": 5.21, "oxygen_bond_angstrom": 2.236, "share_of_its_oxygens_on_Si": 0.32, "share_of_its_oxygens_on_Hf": 0.32}, "Nb": {"effective_coordination_number": 4.64, "oxygen_bond_angstrom": 1.916, "share_of_its_oxygens_on_Si": 0.17, "share_of_its_oxygens_on_Hf": 0.44}}, "Si_O_Si_bridges": 43, "oxygens_on_one_Si": 9, "O_O_bonds": 0}, "structure_from_the_learned_potentials": {"cell_angstrom": [10.5, 10.5, 30.0], "elements": "Si O O O O O O O O O Si O Si O O Si Si Si O O O O Si O O O O O Si O O Si O O O Si Si O O O O O O O O Si O Si O O Si Si Si O Si Si Si Si O O Si O O Si O O O Si O O Si O O O Hf Hf Hf O O Hf Hf O O O O Hf O O O Hf O O Hf O O O Hf O O Hf Hf Hf O Hf O O O O Hf O Hf O O O Hf Hf O O O O Hf O Hf O Hf O O O O Hf O O O O O O O Hf O O O O Hf Hf O Ce O O O O Ce Ce O O Nb Nb O O Ce O O O O O Nb O O O O Nb", "tags": "10111111100010110000100100100100111111000100100010111111100011001100011121121111111122221112121212122121122122222111212221212212122211211121122211111111111111111111111111", "positions_angstrom": [[6.034, 7.772, 13.213], [1.604, 3.578, 8.758], [8.912, 1.776, 9.588], [2.601, 3.605, 11.081], [6.5, 3.614, 13.835], [8.068, 9.807, 10.098], [6.953, 0.887, 11.986], [5.684, 4.708, 10.514], [5.438, 9.764, 10.682], [5.848, 6.997, 9.121], [1.526, 3.075, 7.225], [8.261, 9.441, 5.494], [9.322, 2.295, 11.038], [1.726, 1.472, 7.16], [9.954, 7.154, 12.055], [0.578, 7.884, 13.018], [8.939, 3.014, 6.14], [4.393, 4.19, 7.167], [9.164, 0.213, 7.617], [5.529, 4.785, 6.109], [3.551, 1.177, 10.229], [5.599, 0.946, 6.323], [9.341, 0.075, 6.0], [0.528, 9.491, 12.792], [7.541, 5.536, 7.679], [2.897, 3.779, 6.562], [4.287, 2.256, 12.5], [0.413, 10.182, 5.738], [8.28, 0.438, 8.938], [1.995, 7.45, 12.293], [4.138, 5.215, 8.4], [7.196, 8.347, 6.126], [0.504, 5.436, 10.318], [7.086, 8.594, 12.257], [0.743, 10.442, 10.327], [0.605, 0.31, 11.935], [1.338, 9.181, 9.557], [6.302, 6.164, 13.386], [1.435, 9.415, 7.978], [3.192, 10.084, 6.09], [8.231, 4.339, 5.437], [0.23, 2.985, 10.891], [5.116, 2.912, 7.863], [6.744, 0.899, 8.653], [8.586, 6.713, 9.758], [7.1, 5.345, 6.119], [7.702, 2.66, 7.164], [7.386, 6.855, 8.622], [2.959, 9.025, 10.3], [7.171, 6.848, 5.439], [1.248, 4.01, 10.252], [4.875, 5.803, 9.692], [3.033, 2.088, 11.542], [4.551, 5.036, 15.081], [4.179, 10.24, 9.874], [10.052, 6.75, 10.486], [6.942, 9.921, 11.327], [1.708, 10.411, 6.721], [7.702, 8.119, 7.656], [9.097, 1.572, 5.349], [6.082, 5.014, 14.574], [3.388, 8.123, 15.158], [4.488, 10.1, 8.319], [6.295, 1.896, 7.461], [0.492, 7.866, 9.748], [1.897, 1.206, 12.26], [5.653, 8.899, 6.144], [4.717, 10.113, 6.71], [10.487, 3.394, 6.651], [3.655, 6.489, 10.507], [3.347, 7.678, 11.518], [4.578, 7.995, 12.454], [4.682, 6.01, 24.651], [8.856, 5.822, 20.398], [5.333, 9.517, 18.954], [6.121, 9.513, 23.124], [10.257, 2.492, 19.23], [2.174, 6.112, 16.601], [0.785, 4.267, 19.076], [7.738, 0.756, 20.549], [2.388, 7.634, 20.578], [9.619, 5.682, 17.215], [6.35, 2.432, 20.966], [6.384, 9.574, 20.896], [2.24, 6.012, 24.6], [0.871, 2.512, 23.119], [9.933, 9.512, 24.651], [5.006, 0.763, 22.833], [3.812, 9.063, 17.485], [5.031, 6.16, 19.42], [1.415, 9.503, 20.921], [10.255, 7.762, 22.836], [5.099, 2.423, 19.08], [5.007, 7.761, 22.838], [1.039, 6.07, 20.932], [10.256, 4.263, 22.835], [10.381, 9.534, 19.264], [2.24, 2.512, 24.592], [3.618, 5.939, 20.944], [8.787, 4.26, 24.228], [6.124, 2.512, 23.129], [7.612, 4.168, 20.453], [9.933, 6.011, 24.651], [7.801, 7.734, 20.516], [6.508, 0.854, 18.825], [5.006, 4.261, 22.837], [2.282, 0.76, 22.637], [3.354, 5.051, 18.701], [0.872, 6.013, 23.125], [2.241, 9.516, 24.598], [3.534, 4.259, 24.225], [7.492, 2.514, 24.607], [7.534, 4.257, 22.644], [9.06, 0.678, 18.922], [2.357, 4.386, 20.427], [10.321, 6.144, 19.019], [7.534, 0.767, 22.644], [10.193, 9.507, 17.206], [7.533, 7.762, 22.643], [4.682, 9.511, 24.648], [3.534, 0.76, 24.223], [1.11, 2.561, 20.989], [6.121, 6.01, 23.127], [8.898, 2.5, 20.776], [3.536, 7.76, 24.226], [7.491, 9.515, 24.598], [8.368, 0.186, 14.849], [2.284, 4.263, 22.639], [4.052, 0.501, 19.508], [8.786, 7.761, 24.227], [9.935, 2.51, 24.648], [10.255, 0.761, 22.833], [6.039, 8.374, 14.68], [7.828, 2.331, 16.26], [4.682, 2.509, 24.651], [3.559, 2.756, 20.378], [1.09, 0.826, 19.098], [2.423, 0.964, 20.539], [7.492, 6.013, 24.6], [1.965, 0.218, 16.033], [9.185, 7.865, 19.035], [2.284, 7.761, 22.642], [0.871, 9.512, 23.123], [8.787, 0.761, 24.228], [1.216, 7.775, 18.865], [6.116, 3.016, 11.784], [4.105, 8.116, 19.833], [6.456, 7.682, 19.065], [10.411, 2.287, 17.136], [7.04, 5.193, 15.894], [8.132, 0.137, 16.889], [8.578, 2.14, 14.17], [0.255, 1.758, 14.322], [0.509, 7.652, 14.574], [4.879, 8.108, 16.262], [1.22, 1.88, 15.865], [8.584, 3.689, 18.593], [8.323, 3.255, 11.821], [1.59, 8.449, 16.321], [9.662, 1.04, 12.034], [4.37, 3.078, 17.418], [6.411, 6.03, 21.037], [8.974, 9.553, 20.826], [4.895, 6.488, 17.241], [3.422, 4.768, 16.669], [2.297, 3.431, 15.832], [6.014, 4.318, 19.192], [9.372, 3.987, 15.009], [6.269, 9.392, 17.072], [8.537, 4.263, 16.623]]}, "structure_after_r2SCAN": {"cell_angstrom": [10.5, 10.5, 30.0], "elements": "Si O O O O O O O O O Si O Si O O Si Si Si O O O O Si O O O O O Si O O Si O O O Si Si O O O O O O O O Si O Si O O Si Si Si O Si Si Si Si O O Si O O Si O O O Si O O Si O O O Hf Hf Hf O O Hf Hf O O O O Hf O O O Hf O O Hf O O O Hf O O Hf Hf Hf O Hf O O O O Hf O Hf O O O Hf Hf O O O O Hf O Hf O Hf O O O O Hf O O O O O O O Hf O O O O Hf Hf O Ce O O O O Ce Ce O O Nb Nb O O Ce O O O O O Nb O O O O Nb", "tags": "10111111100010110000100100100100111111000100100010111111100011001100011121121111111122221112121212122121122122222111212221212212122211211121122211111111111111111111111111", "positions_angstrom": [[5.998, 7.878, 13.271], [1.604, 3.578, 8.758], [8.899, 1.773, 9.607], [2.588, 3.608, 11.071], [6.478, 3.735, 13.885], [8.061, 9.803, 10.094], [6.95, 0.955, 11.912], [5.674, 4.696, 10.498], [5.434, 9.782, 10.67], [5.848, 6.997, 9.121], [1.526, 3.075, 7.225], [8.261, 9.441, 5.494], [9.297, 2.312, 11.057], [1.726, 1.472, 7.16], [9.955, 7.15, 12.067], [0.563, 7.896, 13.046], [8.939, 3.014, 6.14], [4.393, 4.19, 7.167], [9.164, 0.213, 7.617], [5.529, 4.785, 6.109], [3.531, 1.178, 10.22], [5.599, 0.946, 6.323], [9.341, 0.075, 6.0], [0.516, 9.497, 12.76], [7.541, 5.536, 7.679], [2.897, 3.779, 6.562], [4.278, 2.264, 12.488], [0.413, 10.182, 5.738], [8.28, 0.438, 8.938], [1.98, 7.453, 12.306], [4.138, 5.215, 8.4], [7.196, 8.347, 6.126], [0.512, 5.456, 10.297], [7.064, 8.678, 12.306], [0.727, 10.468, 10.31], [0.59, 0.326, 11.924], [1.326, 9.194, 9.562], [6.275, 6.274, 13.426], [1.435, 9.415, 7.978], [3.192, 10.084, 6.09], [8.231, 4.339, 5.437], [0.2, 3.008, 10.877], [5.116, 2.912, 7.863], [6.744, 0.899, 8.653], [8.585, 6.707, 9.756], [7.1, 5.345, 6.119], [7.702, 2.66, 7.164], [7.386, 6.855, 8.622], [2.945, 9.033, 10.304], [7.171, 6.848, 5.439], [1.236, 4.019, 10.25], [4.872, 5.808, 9.698], [3.023, 2.094, 11.532], [4.521, 5.164, 15.121], [4.166, 10.242, 9.874], [10.05, 6.76, 10.498], [6.932, 9.961, 11.321], [1.708, 10.411, 6.721], [7.702, 8.119, 7.656], [9.097, 1.572, 5.349], [6.049, 5.141, 14.624], [3.34, 8.301, 15.203], [4.488, 10.1, 8.319], [6.295, 1.896, 7.461], [0.471, 7.888, 9.754], [1.883, 1.219, 12.251], [5.653, 8.899, 6.144], [4.717, 10.113, 6.71], [10.487, 3.394, 6.651], [3.68, 6.511, 10.541], [3.339, 7.689, 11.555], [4.548, 8.083, 12.487], [4.569, 6.244, 24.724], [8.739, 6.043, 20.467], [5.221, 9.729, 19.019], [6.008, 9.747, 23.198], [10.164, 2.707, 19.303], [2.13, 6.287, 16.654], [0.677, 4.491, 19.151], [7.637, 0.973, 20.622], [2.286, 7.86, 20.656], [9.54, 5.909, 17.283], [6.242, 2.646, 21.032], [6.274, 9.794, 20.954], [2.127, 6.246, 24.673], [0.757, 2.746, 23.192], [9.819, 9.746, 24.724], [4.893, 0.997, 22.906], [3.715, 9.177, 17.565], [4.93, 6.374, 19.503], [1.3, 9.728, 20.983], [10.142, 7.996, 22.91], [5.008, 2.626, 19.182], [4.894, 7.995, 22.911], [0.926, 6.303, 20.994], [10.143, 4.497, 22.908], [10.286, 9.754, 19.348], [2.127, 2.746, 24.666], [3.502, 6.161, 21.012], [8.673, 4.494, 24.301], [6.01, 2.746, 23.203], [7.514, 4.39, 20.536], [9.819, 6.245, 24.724], [7.682, 7.96, 20.59], [6.414, 1.058, 18.889], [4.893, 4.495, 22.91], [2.169, 0.994, 22.711], [3.264, 5.245, 18.774], [0.758, 6.247, 23.198], [2.127, 9.75, 24.671], [3.421, 4.493, 24.299], [7.378, 2.748, 24.68], [7.421, 4.491, 22.717], [8.968, 0.892, 18.986], [2.246, 4.604, 20.502], [10.215, 6.367, 19.116], [7.421, 1.001, 22.717], [10.108, 9.696, 17.272], [7.42, 7.996, 22.716], [4.568, 9.745, 24.722], [3.421, 0.994, 24.296], [1.002, 2.782, 21.052], [6.007, 6.244, 23.2], [8.795, 2.718, 20.842], [3.422, 7.994, 24.3], [7.378, 9.749, 24.671], [8.343, 0.364, 14.926], [2.171, 4.497, 22.712], [3.939, 0.717, 19.564], [8.672, 7.995, 24.3], [9.821, 2.744, 24.721], [10.142, 0.995, 22.906], [5.987, 8.496, 14.731], [7.806, 2.508, 16.304], [4.568, 2.743, 24.725], [3.444, 2.972, 20.434], [1.007, 1.047, 19.156], [2.319, 1.189, 20.612], [7.378, 6.247, 24.673], [1.938, 0.373, 16.171], [9.086, 8.091, 19.121], [2.17, 7.995, 22.716], [0.758, 9.746, 23.196], [8.673, 0.995, 24.301], [1.128, 7.984, 18.92], [6.117, 3.08, 11.871], [4.011, 8.337, 19.929], [6.358, 7.902, 19.117], [10.365, 2.5, 17.198], [7.024, 5.335, 15.921], [8.049, 0.311, 16.959], [8.641, 2.311, 14.253], [0.288, 1.896, 14.405], [0.484, 7.707, 14.603], [4.809, 8.273, 16.321], [1.208, 2.038, 15.982], [8.501, 3.894, 18.648], [8.316, 3.302, 11.834], [1.516, 8.59, 16.402], [9.663, 1.08, 12.068], [4.332, 3.288, 17.494], [6.303, 6.274, 21.108], [8.876, 9.784, 20.9], [4.833, 6.636, 17.292], [3.394, 4.95, 16.755], [2.268, 3.59, 15.932], [5.923, 4.536, 19.29], [9.391, 4.155, 15.08], [6.145, 9.608, 17.118], [8.527, 4.451, 16.686]]}, "run_times": ["melt and quench of 2 cells with the learned potential PET-MAD, 64 runs (170 atoms): 2,594 to 6,460 s each on 4 vCPUs (AMD EPYC, Intel Xeon).", "r²SCAN relaxation, 128 runs (170 atoms): 470 to 13,228 s each on 16 vCPUs (AMD EPYC, Intel Xeon).", "HSE06 single point, 4 runs (170 atoms): 803 to 1,091 s each on 16 vCPUs (AMD EPYC)."]}